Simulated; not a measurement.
{"property": "core-level binding energies and their shifts (XPS)", "surface": "bare NiAl(110)", "species": "NF3 (nitrogen trifluoride), after a reaction on the surface. It is split into N (bonded to the surface's Al and Ni) and 3 × F (bonded to the surface's Al). Within the adsorbate 3 F–N bonds opened. Within the slab 1 Ni–Ni bond opened.", "structure_from": "r²SCAN+rVV10 in our DFT code relaxed it, after a search with a learned potential. That search was for the whole adsorbate and met this product on the way, so other products may lie lower, and the barrier to it wasn't calculated. In that functional it lies at -10.69 eV from the clean slab and the free adsorbate.", "series": ["Core levels of the products of the adsorption of fluorinating gases on bare NiAl(110), changing the gas", "Core levels of the products of the adsorption of the compounds MF3 on bare NiAl(110), changing the central atom M", "Core levels of the products of the adsorption of NF3 on bare silicides and aluminides, changing the compound"], "slab": "The slab was cut from the bulk crystal, with 4 atomic layers. The lowest 2 are held at the bulk's places. Here its cell has 32 Ni, 32 Al, N and 3 F in all, on 0.92 nm², which makes 1.08 of the added species per nm².", "definition": "A binding energy is the energy that takes one electron out of that atom's core shell, with the other electrons relaxed and the nuclei held, as in the main line of an X-ray photoelectron spectrum (XPS). It counts from the Fermi level. For a shift from a gas, the clean face's work function is added. A shift is this line less the other, so that a positive one is a higher binding energy. Its initial-state part is the change in the depth of the shell's Kohn–Sham level without a hole, and its final-state part is the rest, which is negative where the hole is better screened. Satellites, multiplets and vibrations are left out.", "method": "Plane-wave PAW DFT in VASP 6.6.1, in r²SCAN, RPBE and PBEsol, all on that one structure, with a cutoff of 450 eV, real-space projectors, Gaussian smearing of 0.15 eV, a Γ-centred 3×3 mesh, and the Coulomb kernel cut off across the vacuum. The PAW files are Ni, Al_GW, N_GW and F. Each energy is the difference of two self-consistent total energies, with and without the hole (ΔSCF). The hole is spherical and has no spin, and the rest of the core is frozen. The runs have no spin. The electron goes to the Fermi level. Our own classical correction, for a charge and its mirror image with the calculated dipole, takes out the repulsion of the hole's periodic images. Charges are Bader's, from critic2, and count the hole's own. They're only a rough guide to a shift, since a hole makes its atom's basin swell, and the border between two atoms of one element moves easily. So a species' gain of Bader electrons overstates what the hole draws from the slab, most of all where its atom is bonded to the surface. A bond here is a distance within about 0.4 Å of the sum of two covalent radii.", "scale": "The calculation gives only differences, so each functional is made to match one measured line of each element, which no shift depends on: F 1s at 694.31 eV in HF gas (as given by Beach, 1985); N 1s at 405.52 eV in NH3 gas (as given by Jana and Herbert, 2023); Al 2p3/2 at 72.7 eV from the Fermi level in aluminium (as given by Preobrajenski et al., 2021); Ni 2p3/2 at 852.8 eV from the Fermi level in NiAl (as given by Hsu et al., 1988).", "known_errors": "Our lab check was on faces of metals, clean and with atoms or small molecules. r²SCAN missed 19 measured shifts of the substrate's own top atoms by 0.07 eV on average, or 20% of their mean size (RPBE by 0.06 eV and PBEsol by 0.06 eV), and by 0.1 at most, and had the right sign in 15 of the 15 of 0.2 eV or more. It missed 34 binding energies by 0.20 eV on average, or 0.05% (RPBE by 0.26 eV and PBEsol by 0.27 eV), and by 0.7 at most. In a change of those from one species or surface to another it missed by 0.29 eV, or 23% of the changes' mean size. That met our own marks. It had no case like this one, with such a species on this sort of substrate, so these values' errors may be larger. The scale of Al is set in a metallic crystal, and carries over to other materials less well. On such scales r²SCAN's binding energies of gases were off from measurements by -0.1 to +0.1 eV for Sn, -1.2 to -0.3 eV for Ti, -1.1 to -0.3 eV for Cr, +0.3 to +0.4 eV for Fe and +0.2 to +0.9 eV for Co (at most 0.3%), and no other element was tested. A distance between such a line and another element's has that error too, and shifts between like compounds should be surer. On the molecules by which we chose the PAW files, r²SCAN's shifts differed on average from those of all-electron PySCF, whose whole core relaxes, by 0.03 eV for F (3%; 8 molecules; 0.01 eV in the final-state part alone), 0.04 eV for N (1%; 8 molecules; 0.02 eV in the final-state part alone), 0.15 eV for Al (6%; 6 molecules; 0.09 eV in the final-state part alone) and 0.08 eV for Ni (8%; 3 molecules; 0.23 eV in the final-state part alone). In tests on Al, Cu or Ru, a line moved by 0.02 eV on average and 0.07 at most with the holes twice as far apart, at the same coverage (6 holes, in PBEsol); by 0.01 eV on average and 0.02 at most with a finer k-mesh (6 holes, in PBEsol); by 0.04 eV on average and 0.14 at most with a cutoff of 600 eV and exact projectors (6 holes, in r²SCAN). At the top of a tall species the holes' distance moved one by 0.11 eV. No thicker slab of a metal was tested. No shift of a surface species from a free molecule was checked against measurements, and such a one also has the error of the face's vacuum level. The lines are for this coverage, and include the field of the species in the other cells. In three PBEsol tests outside metals, a quarter of the coverage moved a line by 0.14 to 0.37 eV, or 14 to 27% of the species' change to the vacuum level. A line also depends on its structure: bonds 0.02 Å shorter moved one molecule's Hf 4f by 0.22 eV.", "not_calculated": "The lines of 1 further sort of atom in or beside the species.", "substrate": {"about": "Its own lines are of a hole in a supercell of 128 atoms of the bulk crystal, at the slab's calculated lattice. The scales' crystals have lattices of their own, so even a pure metal's line can differ a little from the one that sets its scale.", "binding_energy_eV": {"Ni 2p3/2": {"r²SCAN": 852.87, "RPBE": 852.87, "PBEsol": 852.87}, "Al 2p3/2": {"r²SCAN": 72.42, "RPBE": 72.48, "PBEsol": 72.46}}, "clean_face's_work_function_eV": {"r²SCAN": 4.83, "RPBE": 4.62, "PBEsol": 4.81}, "work_function_with_the_species_in_r²SCAN_eV": 5.37}, "lines": [{"line": "F 1s", "atom": "F1", "which_is": "F, bonded to 2 Al of the surface", "atoms_like_it_with_itself": 2, "bond_lengths_ang": {"surface Al": [1.83, 1.96]}, "height_over_the_clean_face's_outermost_heavy_atom_ang": 1.5, "binding_energy_eV": {"r²SCAN": 685.11, "RPBE": 685.04, "PBEsol": 685.12}, "shifts": [{"from": "free NF3's F bonded to N", "eV": {"r²SCAN": -4.86, "RPBE": -4.94, "PBEsol": -4.84}, "initial-state_part_in_r²SCAN_eV": -1.71, "final-state_part_in_r²SCAN_eV": -3.15}], "in_r²SCAN": {"bader_charge_without_and_with_the_hole_e": [-0.93, -0.15], "species'_gain_of_bader_electrons_with_the_hole": 0.28, "correction_for_the_hole's_images_already_included_eV": -0.02}}, {"line": "N 1s", "atom": "N2", "which_is": "N, bonded to 2 Ni and 3 Al of the surface", "atoms_like_it_with_itself": 1, "bond_lengths_ang": {"surface Ni": [1.86, 1.86], "surface Al": [1.91, 1.95, 2.05]}, "height_over_the_clean_face's_outermost_heavy_atom_ang": 0.1, "binding_energy_eV": {"r²SCAN": 396.51, "RPBE": 396.6, "PBEsol": 396.82}, "shifts": [{"from": "free NF3's N bonded to 3 F", "eV": {"r²SCAN": -12.87, "RPBE": -12.67, "PBEsol": -12.5}, "initial-state_part_in_r²SCAN_eV": -7.47, "final-state_part_in_r²SCAN_eV": -5.4}], "in_r²SCAN": {"bader_charge_without_and_with_the_hole_e": [-1.94, -1.58], "species'_gain_of_bader_electrons_with_the_hole": 0.64, "correction_for_the_hole's_images_already_included_eV": 0.0}}, {"line": "F 1s", "atom": "F3", "which_is": "F, bonded to Al of the surface", "atoms_like_it_with_itself": 1, "bond_lengths_ang": {"surface Al": [1.67]}, "height_over_the_clean_face's_outermost_heavy_atom_ang": 2.0, "binding_energy_eV": {"r²SCAN": 683.48, "RPBE": 683.5, "PBEsol": 683.56}, "shifts": [{"from": "free NF3's F bonded to N", "eV": {"r²SCAN": -6.49, "RPBE": -6.48, "PBEsol": -6.4}, "initial-state_part_in_r²SCAN_eV": -3.95, "final-state_part_in_r²SCAN_eV": -2.54}], "in_r²SCAN": {"bader_charge_without_and_with_the_hole_e": [-0.87, -0.06], "species'_gain_of_bader_electrons_with_the_hole": 0.28, "correction_for_the_hole's_images_already_included_eV": -0.05}}, {"line": "Al 2p3/2", "atom": "Al4", "which_is": "surface Al bonded to 6 Ni and 2 Al, and to 2 F and N of the species", "atoms_like_it_with_itself": 1, "bond_lengths_ang": {"Ni": [2.62, 2.63, 2.77, 2.78, 2.8, 2.84], "Al": [2.88, 2.92], "species F": [1.83, 1.83], "species N": [1.91]}, "height_over_the_clean_face's_outermost_heavy_atom_ang": 0.4, "binding_energy_eV": {"r²SCAN": 74.06, "RPBE": 74.03, "PBEsol": 73.93}, "shifts": [{"from": "the substrate's own line", "eV": {"r²SCAN": 1.64, "RPBE": 1.55, "PBEsol": 1.48}, "initial-state_part_in_r²SCAN_eV": 1.19, "final-state_part_in_r²SCAN_eV": 0.45}], "in_r²SCAN": {"bader_charge_without_and_with_the_hole_e": [2.16, 1.72], "correction_for_the_hole's_images_already_included_eV": 0.0}}, {"line": "Ni 2p3/2", "atom": "Ni5", "which_is": "surface Ni bonded to 6 Al and 3 Ni, and to N of the species", "atoms_like_it_with_itself": 2, "bond_lengths_ang": {"Al": [2.25, 2.34, 2.44, 2.56, 2.64, 2.78], "Ni": [2.49, 2.71, 2.82], "species N": [1.86]}, "height_over_the_clean_face's_outermost_heavy_atom_ang": -0.2, "binding_energy_eV": {"r²SCAN": 852.64, "RPBE": 852.64, "PBEsol": 852.63}, "shifts": [{"from": "the substrate's own line", "eV": {"r²SCAN": -0.23, "RPBE": -0.23, "PBEsol": -0.24}, "initial-state_part_in_r²SCAN_eV": -0.14, "final-state_part_in_r²SCAN_eV": -0.09}], "in_r²SCAN": {"bader_charge_without_and_with_the_hole_e": [-1.03, -0.51], "correction_for_the_hole's_images_already_included_eV": 0.0}}, {"line": "Al 2p3/2", "atom": "Al6", "which_is": "surface Al bonded to 6 Ni and 2 Al, and to F and N of the species", "atoms_like_it_with_itself": 1, "bond_lengths_ang": {"Ni": [2.6, 2.61, 2.64, 2.64, 2.78, 2.79], "Al": [3.0, 3.01], "species F": [1.67], "species N": [1.95]}, "height_over_the_clean_face's_outermost_heavy_atom_ang": 0.3, "binding_energy_eV": {"r²SCAN": 73.14, "RPBE": 73.15, "PBEsol": 73.09}, "shifts": [{"from": "the substrate's own line", "eV": {"r²SCAN": 0.72, "RPBE": 0.68, "PBEsol": 0.63}, "initial-state_part_in_r²SCAN_eV": 0.32, "final-state_part_in_r²SCAN_eV": 0.4}], "in_r²SCAN": {"bader_charge_without_and_with_the_hole_e": [2.05, 1.35], "correction_for_the_hole's_images_already_included_eV": 0.0}}, {"line": "Al 2p3/2", "atom": "Al7", "which_is": "surface Al bonded to 8 Ni and 5 Al, and to N of the species", "atoms_like_it_with_itself": 1, "bond_lengths_ang": {"Ni": "2.47 to 2.58", "Al": [2.92, 2.93, 2.94, 2.95, 3.0], "species N": [2.05]}, "height_over_the_clean_face's_outermost_heavy_atom_ang": -2.0, "binding_energy_eV": {"r²SCAN": 72.79, "RPBE": 72.81, "PBEsol": 72.78}, "shifts": [{"from": "the substrate's own line", "eV": {"r²SCAN": 0.37, "RPBE": 0.34, "PBEsol": 0.32}, "initial-state_part_in_r²SCAN_eV": 0.34, "final-state_part_in_r²SCAN_eV": 0.03}], "in_r²SCAN": {"bader_charge_without_and_with_the_hole_e": [1.92, 0.51], "correction_for_the_hole's_images_already_included_eV": 0.0}}], "agreement_of_the_functionals": {"shifts_whose_sign_they_agree_on": 7, "shifts_whose_sign_they_disagree_on": 0, "their_mean_span": "0.12 eV, or 3% of the shifts' mean size"}, "clean_face's_top_atoms'_binding_energies_in_r²SCAN_eV": ["Al bonded to 6 Ni and 4 Al, 0.0 Å deep: 72.25", "Ni bonded to 6 Al and 4 Ni, 0.2 Å deep: 852.50", "Al bonded to 8 Ni and 6 Al, 2.1 Å deep: 72.27", "Ni bonded to 8 Al and 6 Ni, 2.1 Å deep: 852.83"], "structure": {"about": "In Å, with z along the outward normal. The atoms with lines are numbered, and the rest of the species and the slab's nearest atoms follow.", "cell_ang": [[11.43, 0.0, 0.0], [-5.715, 8.082, 0.0], [0.0, 0.0, 19.0]], "atoms": ["F1 0.00 0.00 0.00", "N2 1.47 -2.00 -1.42", "F3 1.44 -4.23 0.46", "Al4 1.45 -0.12 -1.11", "Ni5 3.31 -2.10 -1.71", "Al6 1.48 -3.94 -1.19", "Al7 1.47 -2.00 -3.48", "F 2.92 0.01 -0.02", "Ni -0.37 -2.12 -1.71", "Al -1.42 0.07 -1.35", "Al 4.35 0.08 -1.36", "Al 4.39 -2.00 -3.68", "Al 4.47 -4.12 -1.49", "Ni 0.02 0.01 -3.52", "Ni 2.92 0.01 -3.54", "Ni 0.04 -4.04 -3.58", "Ni 2.90 -4.03 -3.57", "Ni 5.80 -1.98 -1.72", "Ni 0.04 -2.01 -5.62", "Ni 2.90 -2.01 -5.62", "Ni 2.93 -6.03 -1.73", "Ni 0.01 -6.02 -1.73", "Ni 0.13 2.04 -1.80", "Ni 2.81 2.03 -1.80", "Al -1.45 -2.00 -3.69", "Al 1.47 0.01 -5.62", "Al 1.47 -4.03 -5.62", "Al -1.53 -4.13 -1.50", "Al 1.47 -6.02 -3.61", "Al 1.47 2.00 -3.68"]}, "run_times": ["the ground state of a slab in VASP, in PBEsol and then RPBE and then r²SCAN (68 atoms): 1,125 s on 16 vCPUs (AMD EPYC).", "a core hole of a slab in VASP, in PBEsol and then RPBE and then r²SCAN, 7 runs (68 atoms): 716 to 1,250 s each on 16 vCPUs (AMD EPYC)."]}